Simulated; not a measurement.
{"formula": "YPd5Al2", "space_group": "I4/mmm", "property": "dilute substitutional solute", "of": {"solute": "Mo"}, "method": {"name": "r²SCAN supercell, relaxed in a fixed cell and corrected for its strain", "program": "dft", "known_error": "In pure non-magnetic metals, plain r²SCAN missed 22 measured heats of solution by 0.13 eV on average and up to 0.5, 32 changes of volume by 0.6 Å³ and up to 3.8, with transition metals' the worst, and 18 bindings with a vacancy by 0.07 eV and up to 0.2, and all three heats at saturation were 0.3 to 0.7 eV too high; no compound was checked."}, "notes": ["One atom of Mo took the place of one of Y or Pd or Al in a supercell of 72 atoms that repeats every 11.5 Å, and the atoms were relaxed in the fixed cell. Each of four unlike sites was calculated.", "An element's sites are numbered in the order in which the structure lists them."], "structure": {"cell": {"a": 4.111, "c": 14.871}, "sites": [["Y", "2a", 0, 0, 0], ["Pd", "2b", 0, 0, 0.5], ["Pd", "8g", 0, 0.5, 0.1448], ["Al", "4e", 0, 0, 0.2533]], "relaxed_in": "r²SCAN", "starting_structure": "a calculated one from the Materials Project"}, "values": {"replaces": "Y", "heat_of_solution_from_its_element_eV": 1.84, "chemical_potential_of_the_replaced_atom_for_that_heat_from_its_element_eV": -2.23, "heat_of_solution_at_saturation_eV": 1.84, "change_of_volume_Å3_per_solute_atom": -8.6, "solute_moment_μB": 1.7}, "ground_state": {"method": "r²SCAN", "program": "dft", "energy_above_hull_meV_per_atom": 0, "magnetic_order": "none"}, "notes_on_the_results": {"notes": ["Its heat of solution on Y is 1.84 eV, counted from bcc Mo (space group Im-3m). That is for the growth of the host that favours the solute most, with a chemical potential, counted from the element at 0 K, of −2.23 eV for Y, in equilibrium with solid Pd₂Al from the Materials Project and solid Y₈Pd₂₄Al (structure by analogy). The heat would be 2.04 eV on Pd2, 2.19 eV on Al and 2.21 eV on Pd1, in the growth that favours each. So those differences needn't be site preferences. The Mo prefers the site of Y to that of Al by 0.35 eV where the host is grown poorest in Y or Al, and the site of Pd2 to that of Al by 0.80 eV where it is poorest in Pd. None of the compounds of Mo that were calculated would form first in that growth, so the heat at saturation is the same. The higher the heat at saturation, the less dissolves.", "With the Mo on Y, relaxing moves the nearest atoms: 12 Pd by 0.08 Å inwards. The Mo stays on the site, and as nearest neighbours has 12 Pd at 2.82 to 2.90 Å. By the cell's stress and the host's bulk modulus, each atom of Mo would shrink the crystal by 8.6 Å³, or 54% of a mean atom's volume. For the fixed cell's strain, 0.02 eV has been taken off its energy there. The Mo has a moment of 1.69 μB. A real solute's may fluctuate or be screened, which this calculation can't show, and its size and heat depend on it. The cell has a net moment of 1.74 μB, along the solute's.", "On Pd2 the Mo would change the volume by +3.7 Å³, has a moment of 1.36 μB, and has 4 Al at 2.66 to 2.69 Å, 6 Pd at 2.85 to 2.90 Å and 2 Y at 2.99 Å. On Al it would change the volume by +5.4 Å³, has a moment of 1.23 μB, and has 8 Pd at 2.65 Å and 4 Al at 2.88 Å. On Pd1 it would change the volume by +4.0 Å³, has a moment of 2.41 μB, and has 8 Pd at 2.95 Å and 4 Y at 3.01 Å.", "No site between the atoms was calculated. Each cell was relaxed again after the Mo had been pushed 0.3 Å off its place, so that no symmetry could hold it. That gained no more than 0.02 eV. A lower form may still have been missed. Zero-point motion and the entropy of vibrations are left out."]}, "run_times": {"this_property": ["Choice of a supercell: 2 s on 16 vCPUs (Intel Xeon).", "r²SCAN single point, 3 runs (8 atoms, 1,125 k-points): 14 to 25 s each on 4 vCPUs, summing to 55 s.", "r²SCAN single point, 8 runs (72 atoms, spin-polarised): from 35 s (16 k-points) to 7.3 min (5×5×5 k-mesh) on 16 vCPUs, summing to 20 min.", "r²SCAN relaxation in a fixed cell, 16 runs (72 atoms, 16 k-points): from 26 s (4 steps) to 5.2 min (spin-polarised, 6 steps) on 16 vCPUs (AMD EPYC), summing to 26 min.", "Together these used 12 vCPU-hours.", "Its runs, timed or not, include those on the perfect crystal, but not any shared ones behind its elements' energies and its competing phases."]}}